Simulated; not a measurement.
{"formula": "Cs2US2F2", "space_group": "C2/m", "property": "electric field gradients and quadrupole couplings", "method": {"name": "r²SCAN+rVV10", "program": "dft", "known_error": "In our tests on 74 crystals, none a known magnet or with a U, 83 quadrupole couplings lay typically 10% from the measured ones, but small ones can be far off, and in four salts with nearly degenerate d orbitals Fe's Mössbauer splittings were mostly 1.6 to 3 times too large."}, "notes": ["The gradients are for atoms at rest. Vzz is the tensor's principal value of largest size. A coupling is the size of eQVzz/h, for the isotope's tabulated quadrupole moment Q (Stone, IAEA, INDC(NDS)-0833, 2021).", "Spin–orbit coupling is left out, which can move the gradients at and beside U. In our tests it moved some heavy elements' by next to nothing, and Bi's in Bi₂Se₃ by over half.", "The remaining notes are on the crystal's structure and ground state.", "A partly filled 5f shell has several states in r²SCAN, and a calculation can end in one that is up to 0.1 eV per atom above the lowest, with another gap and another ranking of the magnetic orders.", "The ground state's moments on uranium are the spins alone, without the orbital moments that spin–orbit coupling brings. The real moments on uranium, and their order, may be quite different, or they may vanish.", "r²SCAN puts the filled 5f levels of uranium too high and the empty ones too low, so the real gap may be much wider than r²SCAN's.", "With spin–orbit coupling a gap in r²SCAN+rVV10 is usually too narrow, so it needn't be nearer the real one than the gap without.", "r²SCAN+rVV10 can choose the wrong magnetic order, or give one to a crystal that really has none."], "caution": "The crystal's structure or ground state is in some doubt; see the notes after the results.", "structure": {"cell": {"a": 13.763, "b": 4.08, "c": 7.931, "beta": 119.02}, "sites": [["Cs", "4i", 0.1699, 0, 0.6832], ["U", "2a", 0, 0, 0], ["S", "4i", 0.4559, 0, 0.7432], ["F", "4i", 0.1723, 0, 0.0649]], "relaxed_in": "r²SCAN+rVV10", "starting_structure": "a guess, made by putting other elements into another crystal's structure, and relaxing or resizing it with learned potentials"}, "values": {"sites": {"Cs": {"Vzz_1e21_V_per_m2": -6.14, "asymmetry": 0.29, "isotope": "133Cs", "quadrupole_coupling_size_MHz": 0.509, "highest_NQR_line_MHz": 0.108}, "U": {"Vzz_1e21_V_per_m2": null}, "S": {"Vzz_1e21_V_per_m2": -0.52, "asymmetry": 0.38, "isotope": "33S", "quadrupole_coupling_size_MHz": 0.878, "highest_NQR_line_MHz": 0.449}, "F": {"Vzz_1e21_V_per_m2": 1.81, "asymmetry": 0.37}}}, "ground_state": {"method": "r²SCAN+rVV10", "program": "dft", "energy_above_hull_meV_per_atom": 0, "magnetic_order": "antiferromagnetic", "kind_of_order_is_decided_in_this_method": false}, "notes_on_the_results": {"notes": ["In 10²¹ V/m², Vzz comes out as −18.6 (asymmetry 0.46) at U. That isn't given as a value, since the f shell may be partly filled, and this calculation can't be relied on for which of its orbitals are filled.", "By Löwdin's projections, S's p orbital along the axis of Vzz holds 1.59 electrons, and the two across it 1.53 each on average. These counts move charge from anions to cations, so they compare only between sites with like neighbours, and to about 0.03 electron. In our tests an imbalance of under 0.2 electron followed the gradient poorly.", "The gradients are those of the magnetic state, whose order, uneven filling of the orbitals or slight distortion can give a site a gradient or an asymmetry that the structure's symmetry forbids. Where it makes a site's atoms differ, the largest is given. Vzz runs from −0.52 to −0.46 at S. An NQR line leaves out the hyperfine field of that order, which would split it.", "The remaining notes are on the crystal's structure and ground state.", "In its magnetic order, a distortion strains the crystal by up to 0.3%, which is averaged out in the structure that is given."]}, "run_times": {"this_property": ["r²SCAN+rVV10 single point with electric field gradients (28 atoms, 72 k-points, spin-polarised): 42 min on 16 vCPUs (Intel Xeon).", "r²SCAN+rVV10 single point (28 atoms, 72 k-points, spin-polarised): 25 min on 16 vCPUs (Intel Xeon).", "Together these used 18 vCPU-hours."]}}